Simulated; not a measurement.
{"formula": "BaBiO3", "space_group": "Pm-3m", "property": "surface energy and work function", "of": {"face": "(2 1 0)", "terminations": ["O (out of BiO2), with BaO at 0.98 Å beneath it as cut", "BiO (out of BiO2), with BaO at 0.98 Å beneath it as cut"]}, "method": {"name": "r²SCAN on a slab", "program": "dft", "known_error": "In our r²SCAN tests, work functions were 0.2 eV too low on average and up to 0.7 (37 faces of 16 crystals), and five elements' mean surface energies within 21% of measurement; compounds' are untested."}, "notes": ["The surface stress is rough: in our test on one face of a metal, it went from 0.8 to 1.9 N/m with the mesh and the thickness.", "The cut shares one plane's atoms unevenly between the two sides, and a face that ends in a whole plane can have very different values.", "The cut breaks 23.4 Ba–O (3.09 Å) and 7.0 Bi–O (2.18 Å) bonds per nm², for the two new faces together.", "The slab's two sides differ, so its energy and stress are their means, and any pair of numbers is in the order of the terminations.", "The slab is bare and stoichiometric. A learned potential (PET-OMat) chose its cut and starting positions, from which r²SCAN relaxed it, with its middle held. A reconstruction may have been missed, and no other thickness was tried.", "The values leave out spin–orbit coupling."], "caution": "The crystal's structure or ground state is in some doubt; see the notes after the results.", "values": {"mean_surface_energy_J_per_m2": 0.58, "work_function_eV": [5.15, 3.1], "mean_tensile_surface_stress_averaged_over_directions_N_per_m": 1.2, "outer_atoms_move_out_from_slab_middle_A": [{"O": -0.51}, {"Bi": -0.14, "O": -0.46}]}, "structure": {"cell": {"a": 4.369}, "sites": [["Ba", "1a", 0, 0, 0], ["Bi", "1b", 0.5, 0.5, 0.5], ["O", "3c", 0, 0.5, 0.5]], "relaxed_in": "r²SCAN", "starting_structure": "a calculated one from the Materials Project", "slab": {"atoms": 30, "thickness_A": 11.7, "surface_cell": {"a": 4.37, "b": 9.77, "gamma": 90.0}}}, "ground_state": {"method": "r²SCAN", "program": "dft", "energy_above_hull_meV_per_atom": 27, "magnetic_order": "none"}, "notes_on_the_results": {"notes": ["Another cut of this face gives 0.64 J/m², as the mean of its two sides.", "Another cut of this face gives 0.58 J/m².", "The remaining notes are on the crystal's structure and ground state.", "The crystal lies 27 meV per atom above another structure of this formula, a measured one (COD 2100570) in space group C2/m.", "By the formula's charges, its Bi has a partly filled s shell, so in the real crystal those ions may split into two valences and open a gap. In our tests BaBiO₃, SrBiO₃ and BiO₂ were metals with one Bi site, but had gaps in lower forms with two."]}, "run_times": {"this_property": ["The learned potential PET-OMat, first guess at the structure, which DFT may not use (5 atoms): 8 s on 4 vCPUs (AMD EPYC).", "The learned potential PET-OMat, screening and relaxations of candidate slabs, 3 runs (at most 112 atoms): from 52 s (1 face) to 3.9 min (7 faces) on 16 vCPUs, summing to 6.0 min.", "r²SCAN relaxation in a fixed cell (25 atoms, 54 k-points, cell with vacuum, 6 steps): 4.0 min on 4 vCPUs (Intel Xeon Platinum 8488C).", "r²SCAN relaxation in a fixed cell, 5 runs (cell with vacuum): from 19 s (20 atoms, 81 k-points, 5 steps) to 2.7 min (60 atoms, 20 k-points, 6 steps) on 16 vCPUs (AMD EPYC), summing to 8.7 min.", "r²SCAN single point, 7 runs: from 17 s (20 atoms, 169 k-points, cell with vacuum) to 1.9 min (60 atoms, 42 k-points, cell with vacuum) on 16 vCPUs (AMD EPYC), summing to 8.1 min.", "r²SCAN single point, 4 runs: from 16 s (5 atoms, 2,535 k-points) to 40 s (5 atoms, 2,457 k-points) on 4 vCPUs, summing to 2.2 min.", "Together these used 6.5 vCPU-hours.", "These runs were for 6 cuts of its faces together."]}}